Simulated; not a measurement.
{"formula": "EuRh2P2", "space_group": "I4/mmm", "property": "Mössbauer parameters", "of": {"nucleus": "151Eu"}, "method": {"name": "r²SCAN", "program": "dft", "known_error": "In our tests its isomer shifts missed 26 measured ones by 1.3 mm/s on average, of a range of 14."}, "notes": ["The parameters are for atoms at rest. Velocities are for the γ ray of 21.54 keV. The coupling is eQVzz, for the ground level's tabulated quadrupole moment Q of +903 mb (Stone, IAEA, INDC(NDS)-0833, 2021).", "The isomer shift is against EuF₃, from the density at the nucleus by a straight line that is fitted to the measured shifts of 26 sites. It spreads the shifts of Eu(II) about half as widely again as they are measured. For Eu(III) it has held only in oxides and a fluoride. Beside Cl and Br, r²SCAN left that ion partly divalent, and its shift 4 mm/s too low. We haven't compared this nucleus's calculated couplings with measured ones.", "Spin–orbit coupling is left out, which can move the gradients at and beside Eu. In our tests it moved some heavy elements' by next to nothing, and Bi's in Bi₂Se₃ by over half.", "The gradients are those of the magnetic state, whose order, uneven filling of the orbitals or slight distortion can give a site a gradient or an asymmetry that the structure's symmetry forbids.", "In a metal, Eu that is really trivalent or of intermediate valence can come out too nearly divalent, with a shift that is several mm/s too low.", "The remaining notes are on the crystal's structure and ground state.", "A real form can lie above another if it is made at high pressure or temperature. DFT can also misrank two forms, as r²SCAN puts rutile above anatase, and hcp Co above bcc.", "r²SCAN can make the volume of a compound of divalent Eu 5% too small.", "r²SCAN puts europium's filled 4f states too high, which often closes a gap.", "r²SCAN can choose the wrong magnetic order in a metal."], "values": {"sites": {"Eu": {"isomer_shift_mm_per_s": -7.2, "quadrupole_coupling_mm_per_s": -4.39, "Vzz_1e21_V_per_m2": -3.49, "asymmetry": 0, "Vzz_axis": "along c"}}}, "structure": {"cell": {"a": 4.014, "c": 9.911}, "sites": [["Eu", "2a", 0, 0, 0], ["Rh", "4d", 0, 0.5, 0.25], ["P", "4e", 0, 0, 0.3846]], "relaxed_in": "r²SCAN", "starting_structure": "a calculated one from the Materials Project"}, "ground_state": {"method": "r²SCAN", "program": "dft", "energy_above_hull_meV_per_atom": 70, "magnetic_order": "antiferromagnetic"}, "notes_on_the_results": {"notes": ["No hyperfine field is given, since in our tests at Eu and Gd its contact part was 3 to 8 times the whole measured field.", "The remaining notes are on the crystal's structure and ground state.", "The crystal lies 70 meV per atom above another structure of this formula, one built by analogy with a form of EuIr₂P₂, in space group P3_221."]}, "run_times": {"this_property": ["r²SCAN single point with electric field gradients, 2 runs (10 atoms, spin-polarised): 34 s (1,152 k-points) and 55 s (2,400 k-points) on 16 vCPUs (AMD EPYC)."]}}